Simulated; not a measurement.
{"formula": "Mn4ZnInN2", "space_group": "P-6m2", "property": "a calculation that gave no result", "of": {"calculation": "magnetocrystalline anisotropy", "settings": {"functional": "r2SCAN", "self-consistent": false}}, "method": {"name": "magnetocrystalline anisotropy, for the crystal as relaxed in r²SCAN", "program": "dft"}, "notes": ["The remaining notes are on the crystal's structure and ground state.", "A non-collinear magnetic order, of which none was calculated, may be lower.", "r²SCAN can give a metal moments that are too large, or that the real one lacks, and can choose the wrong order.", "r²SCAN's large moments on Mn made several metals' volumes over 5% too large in our tests."], "caution": "The crystal's structure or ground state is in some doubt; see the notes after the results.", "structure": {"cell": {"a": 3.008, "c": 13.571}, "sites": [["Mn", "2g", 0, 0, 0.3229], ["Mn", "2h", "1/3", "2/3", 0.1557], ["Zn", "1a", 0, 0, 0], ["In", "1d", "1/3", "2/3", 0.5], ["N", "2i", "2/3", "1/3", 0.2406]], "relaxed_in": "r²SCAN", "starting_structure": "a calculated one from the Open Quantum Materials Database"}, "ground_state": {"method": "r²SCAN", "program": "dft", "energy_above_hull_meV_per_atom": 50, "magnetic_order": "antiferromagnetic"}, "notes_on_the_results": {"notes": ["The anisotropy is not settled, since spin–orbit coupling cants the spins or mixes the levels too strongly for second variation to hold. Second variation gives K = 2.43 MJ/m³, which isn't given as a value. Spin–orbit coupling is added to the collinear state by second variation. In r²SCAN the spin moments within atomic spheres are Mn1 ±3.33, Mn2 ±3.31, Zn ±0.05, In ±0.05, N ±0.04 μB. The finest k-mesh has 1,600 points, with 122 empty bands and a smearing of 0.1 eV.", "The remaining notes are on the crystal's structure and ground state.", "In its magnetic order, a distortion strains the crystal by up to 2.0% and shifts atoms by up to 0.09 Å, which is averaged out in the structure that is given."]}, "run_times": {"this_calculation": ["r²SCAN single point with force-theorem magnetic anisotropy, 2 runs (16 atoms, 200 k-points, spin-polarised): 2.2 min and 12 min (1,600-point k-mesh for the non-self-consistent bands) on 16 vCPUs (Intel Xeon).", "pymatgen, Ewald sums of magnetic dipoles: 1 s on 4 vCPUs (AMD EPYC).", "Together these used 3.7 vCPU-hours."]}}